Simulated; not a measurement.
{"formula": "LaRhCuAl5", "space_group": "Imm2", "property": "electric field gradients and quadrupole couplings", "method": {"name": "r²SCAN", "program": "dft", "known_error": "In our tests on 74 crystals, 83 quadrupole couplings of various elements lay typically 10% from the measured ones, and within 25% four times in five, though small ones can be far off."}, "notes": ["The gradients are for atoms at rest. Vzz is the tensor's principal value of largest size. A coupling is the size of eQVzz/h, for the isotope's tabulated quadrupole moment Q (Stone, IAEA, INDC(NDS)-0833, 2021). A site's number counts its element's sites in the structure's order.", "At La, Rh, Al1, Al2 and Al3, a coarser mesh of k-points may change the gradient by up to a quarter, or by 0.04 × 10²¹ V/m² where it is small."], "caution": "Some of these results are doubtful; see the notes after them.", "structure": {"cell": {"a": 4.067, "b": 7.17, "c": 9.832}, "sites": [["La", "2a", 0, 0, 0], ["Rh", "2b", 0, 0.5, 0.2287], ["Cu", "2b", 0, 0.5, 0.7496], ["Al", "2b", 0, 0.5, 0.9885], ["Al", "4d", 0, 0.1866, 0.6503], ["Al", "4d", 0, 0.1897, 0.3398]], "relaxed_in": "r²SCAN", "starting_structure": "a calculated one from the Open Quantum Materials Database"}, "values": {"sites": {"La": {"Vzz_1e21_V_per_m2": 12.9, "asymmetry": 0.05, "isotope": "139La", "quadrupole_coupling_size_MHz": 64.2, "highest_NQR_line_MHz": 13.8}, "Rh": {"Vzz_1e21_V_per_m2": 1.18, "asymmetry": 0.69}, "Cu": {"Vzz_1e21_V_per_m2": 1.13, "asymmetry": 0.81, "Vzz_axis": "along b", "isotope": "63Cu", "quadrupole_coupling_size_MHz": 6.02, "highest_NQR_line_MHz": 3.32}, "Al1": {"Vzz_1e21_V_per_m2": -4.2, "asymmetry": 0.01, "isotope": "27Al", "quadrupole_coupling_size_MHz": 14.9, "highest_NQR_line_MHz": 4.46}, "Al2": {"Vzz_1e21_V_per_m2": 2.39, "asymmetry": 0.44, "isotope": "27Al", "quadrupole_coupling_size_MHz": 8.49, "highest_NQR_line_MHz": 2.46}, "Al3": {"Vzz_1e21_V_per_m2": -2.02, "asymmetry": 0.13, "isotope": "27Al", "quadrupole_coupling_size_MHz": 7.17, "highest_NQR_line_MHz": 2.14}}}, "ground_state": {"method": "r²SCAN", "program": "dft", "energy_above_hull_meV_per_atom": 10, "magnetic_order": "none"}, "notes_on_the_results": {"notes": ["By Löwdin's projections, Cu's d orbitals hold 9.68 electrons, and dxy + dx²−y² − (dxz + dyz)/2 − dz² is 0.00, with z along the axis of Vzz. These counts move charge from anions to cations, so they compare only between sites with like neighbours, and to about 0.03 electron. A positive imbalance makes Vzz more positive, but uneven p orbitals, which aren't counted, often outweigh it.", "Where the asymmetry is near 1, Vzz's sign and axis say little."]}, "run_times": {"this_property": ["r²SCAN single point with electric field gradients, 2 runs (8 atoms): 16 s (1,536 k-points) and 22 s (2,880 k-points) on 16 vCPUs (AMD EPYC).", "r²SCAN single point (8 atoms, 640 k-points): 34 s on 4 vCPUs (AMD EPYC).", "Together these used 12 vCPU-minutes."]}}